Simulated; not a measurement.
{"material": "amorphous SiO₂/largely crystalline HfO₂ with an oxide layer of 50% Ce and 50% Sr", "family": "dipole layers between amorphous silica and largely crystalline hafnia", "design": {"dopant": "Sr", "codopant": "Ce", "share": 50}, "added_cations_1e14_per_cm2": {"Ce": 3.63, "Sr": 3.63}, "method": "Learned potentials made this structure. NEP89 quenched the two films, and PET-MAD relaxed them, and then, with every mass set to 25 u, melted the middle of the stack at 5000 K, held it at 3200 K for 4.5 ps, cooled it to 1400 K in 9 ps and then to 100 K, and relaxed it. r²SCAN at 500 eV (PAW, Γ point, dipole correction) then relaxed it for up to 12 steps, towards 0.12 eV/Å. Atoms tagged 0 stayed where the potentials put them, and those tagged 2 moved as one body. The undoped stacks' and crystalline oxides' values were calculated beforehand in the DFT code, with the same PAW files. A threshold shift is the vacuum step of a blank, which is the same stack with a layer of HfO₂, less this stack's.", "check_against_measurements": "This method missed its check: for six elements, differences between mean shifts were 0.32 V off, where 0.25 was allowed and predicting no change gives 0.44. That supports a large change's direction, and not its size. The other quantities are unchecked. No measured shift was compared for Ce. Measured with Sr alone, in other stacks: the most negative of five caps of unknown dose (Kirsch et al., Applied Physics Letters, 2008), whose shifts were 0.25 to 0.6 V in size (Sivasubramani et al., VLSI Symposium 2007).", "limits": "There is no silicon channel, gate metal or fixed charge, and the layer was put at the interface by hand. The potentials have no explicit long-range electrostatics. PET-MAD's energies favour large dipoles more than r²SCAN's do, so it probably exaggerates differences between layers. The slab's free faces can set its gap. The melt's height is fixed by an assumed volume for each oxide, which the added thickness mostly repeats.", "note": "This is one small glass. Its step scatters from glass to glass by 0.6 to 1.2 V, depending on the layer, so only the mean of many is a prediction. A state's shares are as the DFT code divides it among the atoms, and another division would give other shares.", "zero_of_the_shifts": "The blank only adds HfO₂ to HfO₂, which should shift nothing, yet its vacuum step lies 0.26 ± 0.05 V from that of the stack with no layer, for an unknown cause. So the zero of these shifts is unsure by about that much, and those from the blank were mostly more negative than the measured ones.", "threshold_shift_of_all_cells_V": {"mean": -0.709, "standard_error": 0.071, "cells": 123, "mean_from_the_stack_with_no_layer": -0.44}, "r2SCAN": {"vacuum_step_hafnia_less_silica_eV": -0.828, "slab_gap_eV": 1.498, "highest_filled_state_shares": {"Si": 0.03, "O": 0.93, "Hf": 0.01, "Sr": 0.01, "Ce": 0.03}, "lowest_empty_state_shares": {"Si": 0.0, "O": 0.05, "Hf": 0.0, "Sr": 0.0, "Ce": 0.95}, "threshold_shift_V": -0.591, "largest_force_left_eV_per_angstrom": 0.533, "dopants": {"Ce": {"effective_coordination_number": 5.02, "oxygen_bond_angstrom": 2.226, "share_of_its_oxygens_on_Si": 0.43, "share_of_its_oxygens_on_Hf": 0.61}, "Sr": {"effective_coordination_number": 6.18, "oxygen_bond_angstrom": 2.617, "share_of_its_oxygens_on_Si": 0.68, "share_of_its_oxygens_on_Hf": 0.36}}, "Si_O_Si_bridges": 40, "oxygens_on_one_Si": 16, "O_O_bonds": 0}, "structure_from_the_learned_potentials": {"cell_angstrom": [10.5, 10.5, 29.0], "elements": "Si O O Si Si Si Si O O Si Si O Si O O O O O O Si O O Si O O O O Si O Si O Si O O O O O O Si O O O Si O Si O Si Si O Si O Si Si O O Si O O O O O O O Si O Si O O O O O O O O O Hf Hf Hf O O O Hf O Hf O Hf O Hf Hf Hf O O O Hf O O Hf Hf O O Hf Hf O O O Hf O O Hf O O Hf O O O O O Hf Hf O O Hf O O Hf O O Hf Hf O O O O O O O O O O O Hf O O O O Sr Ce O O Ce Sr Ce O O O Sr O Ce Sr O O O O O", "tags": "00011000001101010111011001100101111101110100111110001101111001001010101012121222221222212211211211212121112211121121212211221222211121121121112211111111111111111111", "positions_angstrom": [[0.76, 0.581, 5.764], [4.452, 4.374, 7.93], [8.65, 3.185, 6.653], [2.158, 3.958, 11.569], [9.921, 4.741, 10.398], [4.683, 7.5, 6.463], [5.706, 1.906, 5.856], [0.191, 9.733, 6.47], [2.17, 0.05, 5.111], [8.631, 1.666, 6.064], [6.192, 7.034, 10.358], [4.672, 7.422, 10.174], [9.533, 9.768, 7.613], [2.373, 2.742, 12.591], [4.379, 6.017, 5.85], [8.652, 4.767, 11.4], [1.183, 1.844, 6.689], [3.971, 4.809, 13.872], [0.671, 3.845, 10.896], [1.537, 8.796, 13.614], [5.341, 3.475, 5.592], [5.599, 10.252, 9.425], [7.104, 4.445, 11.783], [3.704, 10.429, 7.366], [3.813, 7.754, 7.819], [7.195, 0.4, 11.476], [10.417, 6.302, 10.633], [9.352, 4.511, 7.257], [2.787, 3.875, 5.953], [9.874, 5.8, 15.081], [4.206, 8.718, 5.473], [8.008, 1.8, 11.605], [9.104, 1.687, 10.363], [6.704, 4.61, 13.324], [8.77, 6.936, 14.922], [8.658, 2.112, 13.011], [7.197, 1.58, 5.313], [6.809, 8.385, 11.083], [3.563, 3.452, 9.003], [6.222, 5.641, 11.127], [8.646, 0.603, 7.306], [3.405, 4.027, 10.493], [1.56, 3.396, 6.9], [2.054, 3.38, 8.446], [3.406, 7.997, 9.362], [10.114, 9.966, 9.1], [1.385, 6.749, 11.168], [5.51, 5.2, 14.302], [3.022, 9.48, 9.826], [7.62, 7.162, 7.612], [9.89, 1.242, 5.07], [4.726, 0.668, 8.396], [6.082, 9.892, 10.991], [4.845, 9.974, 12.018], [8.622, 8.436, 7.609], [10.17, 0.432, 10.426], [7.13, 6.791, 9.079], [3.987, 1.851, 9.302], [9.228, 4.505, 15.906], [9.582, 4.357, 8.853], [0.354, 4.46, 6.621], [1.163, 7.971, 12.193], [4.675, 0.869, 5.136], [4.265, 4.461, 6.305], [9.953, 10.144, 11.786], [3.661, 10.243, 5.741], [2.188, 7.026, 9.81], [8.454, 5.859, 7.028], [2.149, 5.572, 12.074], [5.608, 1.663, 7.473], [6.862, 2.954, 11.207], [6.298, 7.531, 6.725], [2.601, 4.755, 16.093], [6.522, 1.479, 23.927], [9.705, 1.455, 20.22], [5.084, 1.478, 22.401], [6.039, 1.34, 17.656], [10.34, 4.974, 22.397], [6.197, 10.227, 22.115], [8.967, 4.972, 23.865], [3.671, 6.734, 21.922], [10.334, 1.478, 22.398], [4.954, 1.184, 15.872], [5.082, 8.479, 22.407], [3.669, 10.231, 21.919], [7.67, 10.226, 23.499], [8.929, 3.218, 21.914], [3.814, 6.824, 19.718], [7.672, 6.726, 23.5], [7.673, 3.223, 23.497], [2.105, 9.936, 17.942], [2.226, 4.207, 19.126], [3.711, 8.483, 23.879], [8.938, 6.604, 19.825], [10.177, 4.916, 20.266], [8.923, 6.728, 21.915], [3.441, 10.335, 19.697], [8.804, 2.587, 16.521], [1.27, 8.478, 23.926], [7.641, 2.705, 18.205], [2.42, 6.728, 23.504], [8.929, 3.361, 19.698], [6.206, 3.226, 22.106], [5.182, 7.006, 18.282], [7.19, 0.135, 18.941], [3.784, 3.146, 19.729], [0.956, 3.226, 22.106], [6.528, 4.974, 23.927], [1.029, 1.154, 17.75], [7.839, 5.112, 19.224], [2.28, 6.786, 18.363], [2.422, 3.226, 23.501], [2.427, 8.57, 20.095], [5.752, 4.26, 15.643], [0.949, 6.728, 22.113], [4.907, 8.555, 20.308], [0.947, 10.229, 22.113], [8.889, 10.122, 19.794], [2.418, 10.229, 23.503], [8.963, 8.478, 23.87], [7.641, 9.478, 14.174], [6.139, 8.753, 18.616], [3.713, 1.478, 23.876], [3.678, 3.224, 21.918], [2.179, 5.798, 14.429], [6.198, 6.729, 22.116], [1.276, 4.975, 23.927], [10.334, 8.479, 22.399], [5.089, 4.975, 22.403], [0.271, 5.294, 13.803], [2.593, 7.771, 14.334], [10.222, 8.503, 20.305], [8.919, 10.229, 21.913], [4.613, 4.987, 20.267], [4.796, 1.415, 20.296], [6.523, 8.477, 23.93], [7.51, 1.084, 16.239], [7.753, 8.244, 19.706], [1.27, 1.481, 23.928], [6.974, 8.603, 16.791], [1.019, 8.388, 18.685], [10.213, 2.959, 18.081], [3.716, 4.977, 23.872], [8.963, 1.473, 23.872], [10.141, 1.214, 16.043], [8.973, 8.137, 12.578], [3.905, 2.944, 15.704], [4.784, 10.216, 18.162], [2.102, 2.065, 16.426], [2.993, 0.559, 11.339], [5.202, 9.115, 14.641], [1.052, 5.037, 17.737], [0.164, 9.134, 14.374], [2.29, 10.186, 13.24], [0.693, 6.371, 15.91], [0.294, 1.356, 13.568], [2.305, 1.53, 19.402], [8.711, 9.52, 15.779], [6.992, 6.032, 16.775], [1.182, 1.071, 10.503], [5.67, 6.743, 14.658], [4.713, 2.876, 17.948], [10.088, 6.885, 18.233], [10.043, 9.963, 18.124]]}, "structure_after_r2SCAN": {"cell_angstrom": [10.5, 10.5, 29.0], "elements": "Si O O Si Si Si Si O O Si Si O Si O O O O O O Si O O Si O O O O Si O Si O Si O O O O O O Si O O O Si O Si O Si Si O Si O Si Si O O Si O O O O O O O Si O Si O O O O O O O O O Hf Hf Hf O O O Hf O Hf O Hf O Hf Hf Hf O O O Hf O O Hf Hf O O Hf Hf O O O Hf O O Hf O O Hf O O O O O Hf Hf O O Hf O O Hf O O Hf Hf O O O O O O O O O O O Hf O O O O Sr Ce O O Ce Sr Ce O O O Sr O Ce Sr O O O O O", "tags": "00011000001101010111011001100101111101110100111110001101111001001010101012121222221222212211211211212121112211121121212211221222211121121121112211111111111111111111", "positions_angstrom": [[0.76, 0.581, 5.764], [4.452, 4.374, 7.93], [8.65, 3.185, 6.653], [2.172, 3.899, 11.502], [9.907, 4.662, 10.406], [4.683, 7.5, 6.463], [5.706, 1.906, 5.856], [0.191, 9.733, 6.47], [2.17, 0.05, 5.111], [8.631, 1.666, 6.064], [6.145, 6.89, 10.352], [4.587, 7.085, 10.124], [9.533, 9.768, 7.613], [2.337, 2.596, 12.436], [4.379, 6.017, 5.85], [8.681, 4.491, 11.43], [1.183, 1.844, 6.689], [3.839, 4.552, 13.758], [0.71, 3.809, 10.807], [1.48, 8.73, 13.64], [5.341, 3.475, 5.592], [5.634, 10.204, 9.349], [7.104, 4.223, 11.701], [3.704, 10.429, 7.366], [3.813, 7.754, 7.819], [7.456, 0.112, 11.266], [10.323, 6.24, 10.696], [9.352, 4.511, 7.257], [2.787, 3.875, 5.953], [9.736, 5.463, 14.623], [4.206, 8.718, 5.473], [8.1, 1.607, 11.542], [9.254, 1.672, 10.359], [6.55, 4.302, 13.195], [8.808, 6.615, 14.039], [8.675, 1.773, 13.004], [7.197, 1.58, 5.313], [6.592, 8.279, 11.118], [3.57, 3.42, 8.995], [6.304, 5.446, 11.001], [8.646, 0.603, 7.306], [3.437, 4.034, 10.474], [1.56, 3.396, 6.9], [2.054, 3.38, 8.446], [3.387, 7.844, 9.367], [10.084, 9.928, 9.122], [1.314, 6.692, 11.156], [5.39, 4.949, 14.153], [3.099, 9.322, 9.9], [7.62, 7.162, 7.612], [9.89, 1.242, 5.07], [4.726, 0.668, 8.396], [6.077, 9.867, 10.918], [4.886, 10.205, 11.924], [8.622, 8.436, 7.609], [10.47, 0.594, 10.214], [7.135, 6.829, 9.088], [4.019, 1.841, 9.315], [8.891, 4.387, 15.57], [9.582, 4.357, 8.853], [0.354, 4.46, 6.621], [1.115, 7.918, 12.188], [4.675, 0.869, 5.136], [4.265, 4.461, 6.305], [10.784, 10.42, 11.656], [3.661, 10.243, 5.741], [2.076, 6.969, 9.77], [8.454, 5.859, 7.028], [2.117, 5.524, 12.037], [5.608, 1.663, 7.473], [6.915, 2.703, 11.145], [6.298, 7.531, 6.725], [2.506, 4.655, 16.016], [6.355, 1.34, 23.653], [9.602, 1.311, 19.861], [4.917, 1.339, 22.127], [5.786, 1.197, 17.507], [10.172, 4.834, 22.123], [6.029, 10.088, 21.84], [8.8, 4.833, 23.591], [3.503, 6.594, 21.648], [10.167, 1.338, 22.124], [4.715, 1.006, 15.713], [4.915, 8.34, 22.133], [3.501, 10.092, 21.645], [7.502, 10.087, 23.225], [8.762, 3.078, 21.64], [3.56, 6.553, 19.39], [7.505, 6.586, 23.225], [7.506, 3.083, 23.223], [1.868, 9.979, 17.83], [2.323, 4.662, 19.095], [3.544, 8.344, 23.605], [8.783, 6.496, 19.562], [10.014, 4.807, 20.001], [8.755, 6.588, 21.64], [3.24, 10.237, 19.479], [8.473, 2.546, 16.317], [1.103, 8.339, 23.652], [7.407, 2.558, 18.045], [2.252, 6.588, 23.23], [8.738, 3.273, 19.456], [6.038, 3.087, 21.832], [4.967, 6.816, 18.005], [6.992, -0.045, 18.676], [3.609, 3.108, 19.512], [0.789, 3.086, 21.832], [6.361, 4.834, 23.653], [0.728, 1.146, 17.66], [7.717, 5.01, 18.888], [2.122, 6.855, 17.865], [2.254, 3.086, 23.226], [2.24, 8.416, 19.837], [5.648, 4.05, 15.516], [0.782, 6.588, 21.839], [4.704, 8.383, 20.037], [0.78, 10.089, 21.839], [8.683, 9.97, 19.535], [2.25, 10.09, 23.229], [8.796, 8.338, 23.595], [7.52, 9.371, 13.979], [5.908, 8.567, 18.38], [3.545, 1.339, 23.601], [3.51, 3.085, 21.644], [2.087, 5.621, 14.318], [6.03, 6.589, 21.842], [1.109, 4.836, 23.652], [10.166, 8.339, 22.125], [4.921, 4.836, 22.128], [0.357, 4.63, 13.714], [2.434, 7.606, 14.354], [10.033, 8.375, 20.036], [8.752, 10.089, 21.638], [4.65, 4.836, 20.036], [4.65, 1.32, 19.996], [6.356, 8.338, 23.655], [7.232, 0.996, 16.036], [7.562, 8.091, 19.434], [1.103, 1.342, 23.654], [6.825, 8.449, 16.553], [0.86, 8.331, 18.423], [9.994, 3.03, 17.833], [3.549, 4.837, 23.597], [8.795, 1.333, 23.598], [9.826, 1.168, 15.965], [9.015, 8.439, 12.298], [3.704, 2.773, 15.546], [4.558, 10.051, 17.951], [1.776, 1.976, 16.24], [2.735, 0.408, 11.324], [5.064, 8.968, 14.393], [0.909, 5.038, 17.528], [0.077, 9.186, 14.29], [2.426, 10.028, 13.37], [0.427, 6.148, 15.589], [0.401, 1.48, 13.744], [2.12, 1.592, 19.205], [8.51, 9.596, 15.624], [6.843, 5.919, 16.532], [1.419, 1.196, 9.847], [5.516, 6.51, 14.441], [4.477, 2.757, 17.719], [9.951, 6.782, 17.971], [9.825, 9.834, 17.857]]}, "run_times": ["melt and quench of 2 cells with the learned potential PET-MAD, 64 runs (164 atoms): 2,319 to 6,924 s each on 4 vCPUs (AMD EPYC, Intel Xeon).", "r²SCAN relaxation, 128 runs (164 atoms): 512 to 8,379 s each on 16 vCPUs (AMD EPYC, Intel Xeon).", "HSE06 single point, 4 runs (164 atoms): 915 to 1,430 s each on 16 vCPUs (Intel Xeon)."]}